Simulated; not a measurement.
{"material": "amorphous NbSmO₄ on Ge", "family": "amorphous insulators on silicon, germanium and other cubic channels", "design": {"channel": "Ge", "host": "Sm", "guest": "Nb", "share": 0.5, "nitrogen": 0}, "what": "one cell of amorphous NbSmO₄", "formula": "Nb16Sm16O64", "method": "Quenched from the melt with the learned potential PET-MAD, which also gave the vibrations, and relaxed with its cell in r²SCAN (our DFT code). The gap with vibrations is from one snapshot, so its difference from the gap at rest is noisy. A gap is at Γ. It passes over one filled level for every 20 anions, and up to as many empty ones that are spread over fewer than ten atoms. The number of empty levels that are passed over is 1 in r²SCAN, 1 in HSE06, and in dielectric-dependent PBE0 1 at rest and 0 in the snapshot. So those four gaps may not all end on the same level. With no empty level passed over in each, and the same filled ones, the gaps would be 3.59, 4.63, 5.22 and 5.25 eV. Our DFT code is version 0.2.0, and VASP is version 6.6.1, in our patched build r10. PET-MAD gives forces in two ways, as the gradient of its energy and by a quicker direct prediction, which needn't agree with it. This cell was quenched with the gradient, and the glasses in the method's own check against measurements with the direct forces. The optical permittivity is from r²SCAN in VASP.", "check_against_measurements": {"summary": "This method failed its check, against internal photoemission from one group on 12 channels and photoemission from seven groups on silicon. Between channels, a change in the insulator's conduction edge over the channel's valence edge was 0.68 eV off (root mean square), where 0.5 was allowed and predicting no change gives 0.70. A change of insulator was 0.69 eV off for electrons, against 0.64, and 0.87 for holes, against 0.92. Without silica, both were about twice as far off as predicting no change. Against internal photoemission, the conduction edges of insulators other than silica lay 0.5 eV too low on silicon, on average, and 0.5 eV too high on germanium. Barriers for holes were 0.7 eV too high on average, and Al₂O₃'s and HfO₂'s on silicon 0.9 to 2.3 eV too high. Nine of the alloy channels weren't compared, SiGe among them. The channel's gap, which the barrier for electrons subtracts, is unchecked, as are the density, the permittivity and the bonds.", "properties": {}}, "known_limit": "Where our DFT code holds a lanthanide's 4f shell in the core, it uses pslibrary's PAW files with an added f projector. That projector was set by agreement with VASP, so a repeat in VASP isn't wholly independent.", "caveats": ["The learned potential treated Sm as Y. DFT has Sm with its 4f shell in the core, so the edges leave out any 4f levels.", "By our own rule, a cell is partly crystallised if its cations' strongest Bragg peak is over half a perfect crystal's. Glassy ones have 0.15 to 0.4 of it, and some lie between.", "The hybrid's gaps of these glasses can miss those of real films by about 2 eV either way. Silica's is 9.9 eV against a measured 8.9 (Afanas'ev and Stesmans, 2000)."], "quench_ps": 13.8, "partly_crystallised": false, "density_g_cm3": 6.014, "optical_permittivity_zz": 4.331, "gap_ev": {"r2scan": 3.75, "hse06": 4.796, "dielectric_dependent_pbe0": 5.388, "dielectric_dependent_pbe0_with_vibrations": 5.251}, "cations": {"Nb": {"anions_around": 5.688, "median_bond_angstrom": 1.968}, "Sm": {"anions_around": 7.5, "median_bond_angstrom": 2.409}}, "largest_force_left_ev_angstrom": 0.048, "structure_from_learned_potential": {"lattice_angstrom": [[10.958, 0.0, 0.0], [0.0, 10.958, 0.0], [0.0, 0.0, 10.958]], "sites_fractional": [["Nb", 0.3715, 0.0144, 0.8811], ["O", 0.7607, 0.562, 0.8183], ["Nb", 0.2582, 0.3381, 0.903], ["O", 0.2178, 0.8492, 0.2357], ["O", 0.2401, 0.5141, 0.8817], ["O", 0.7972, 0.2538, 0.401], ["Nb", 0.5907, 0.5023, 0.3989], ["Nb", 0.6192, 0.8515, 0.3796], ["Sm", 0.3691, 0.6657, 0.5438], ["Nb", 0.2905, 0.6789, 0.1898], ["Sm", 0.1494, 0.9176, 0.0545], ["Sm", 0.5478, 0.9372, 0.0842], ["Sm", 0.1234, 0.5152, 0.3707], ["O", 0.6383, 0.3849, 0.0942], ["O", 0.8759, 0.398, 0.022], ["O", 0.0276, 0.7241, 0.3523], ["O", 0.9323, 0.6861, 0.0057], ["O", 0.6664, 0.0135, 0.7134], ["Nb", 0.0349, 0.2064, 0.679], ["O", 0.1344, 0.1992, 0.5373], ["O", 0.4291, 0.3504, 0.7729], ["O", 0.1891, 0.7148, 0.046], ["O", 0.9855, 0.5137, 0.8464], ["O", 0.1615, 0.3296, 0.7364], ["O", 0.5353, 0.1324, 0.1819], ["O", 0.4229, 0.9783, 0.7119], ["Nb", 0.8981, 0.7269, 0.5206], ["O", 0.3458, 0.9731, 0.052], ["O", 0.5734, 0.2941, 0.3459], ["Sm", 0.5804, 0.4851, 0.7169], ["O", 0.8045, 0.17, 0.1885], ["O", 0.2383, 0.8586, 0.5032], ["O", 0.7368, 0.5142, 0.3083], ["O", 0.4071, 0.1483, 0.5372], ["O", 0.6872, 0.6659, 0.1062], ["Nb", 0.777, 0.2872, 0.5646], ["O", 0.3825, 0.3313, 0.0287], ["O", 0.2316, 0.8918, 0.8673], ["O", 0.4294, 0.6718, 0.0916], ["O", 0.4915, 0.6628, 0.7124], ["Sm", 0.8655, 0.696, 0.2062], ["O", 0.2711, 0.3271, 0.3816], ["O", 0.5423, 0.8732, 0.539], ["O", 0.8724, 0.1434, 0.625], ["Nb", 0.857, 0.0135, 0.116], ["O", 0.6243, 0.0399, 0.429], ["O", 0.9966, 0.8675, 0.5352], ["Nb", 0.8646, 0.384, 0.8564], ["O", 0.7056, 0.9558, 0.2385], ["O", 0.5662, 0.6692, 0.424], ["Sm", 0.0756, 0.5297, 0.0346], ["O", 0.9318, 0.2267, 0.8457], ["O", 0.4696, 0.4717, 0.5322], ["O", 0.0783, 0.0335, 0.3554], ["O", 0.28, 0.1562, 0.8644], ["O", 0.0317, 0.3169, 0.3102], ["O", 0.0051, 0.7273, 0.7356], ["Nb", 0.1476, 0.2016, 0.348], ["O", 0.7383, 0.9974, 0.9991], ["O", 0.7033, 0.4486, 0.5463], ["O", 0.9827, 0.5796, 0.5298], ["O", 0.5203, 0.0904, 0.9304], ["Sm", 0.5512, 0.2838, 0.9329], ["O", 0.2799, 0.6568, 0.3613], ["Sm", 0.8516, 0.3737, 0.221], ["Sm", 0.6132, 0.8219, 0.7414], ["Sm", 0.1465, 0.8717, 0.6868], ["O", 0.4971, 0.8425, 0.9073], ["Nb", 0.6579, 0.1518, 0.297], ["O", 0.7833, 0.771, 0.3843], ["O", 0.1305, 0.3341, 0.0043], ["Nb", 0.1222, 0.8684, 0.3815], ["O", 0.9484, 0.8815, 0.1774], ["Nb", 0.8761, 0.686, 0.8455], ["Nb", 0.5346, 0.0572, 0.5948], ["O", 0.9746, 0.5318, 0.2129], ["O", 0.0493, 0.0472, 0.7403], ["Sm", 0.8426, 0.0375, 0.8123], ["O", 0.7036, 0.3332, 0.8078], ["O", 0.9222, 0.3611, 0.655], ["O", 0.2496, 0.699, 0.7037], ["O", 0.6279, 0.2152, 0.6022], ["O", 0.7719, 0.7282, 0.6287], ["O", 0.7979, 0.8363, 0.841], ["Sm", 0.362, 0.6881, 0.8794], ["O", 0.9804, 0.0376, 0.003], ["O", 0.2226, 0.5216, 0.1827], ["O", 0.2412, 0.1634, 0.216], ["Sm", 0.3241, 0.3263, 0.588], ["Sm", 0.1148, 0.5461, 0.6984], ["Nb", 0.5734, 0.5449, 0.0899], ["O", 0.4992, 0.8435, 0.2687], ["O", 0.228, 0.5032, 0.5467], ["O", 0.4853, 0.4969, 0.2516], ["O", 0.5267, 0.5305, 0.927], ["Sm", 0.4004, 0.2961, 0.2258]]}, "structure_after_r2scan": {"lattice_angstrom": [[11.057, 0.012, -0.123], [0.012, 10.734, 0.071], [-0.123, 0.071, 11.439]], "sites_fractional": [["Nb", 0.3874, 0.0067, 0.882], ["O", 0.7642, 0.5635, 0.813], ["Nb", 0.2532, 0.3269, 0.9023], ["O", 0.2202, 0.8553, 0.2302], ["O", 0.234, 0.5079, 0.883], ["O", 0.795, 0.2293, 0.3912], ["Nb", 0.5936, 0.4955, 0.3973], ["Nb", 0.6191, 0.8505, 0.3902], ["Sm", 0.3746, 0.6696, 0.5412], ["Nb", 0.2883, 0.6821, 0.1905], ["Sm", 0.1553, 0.9374, 0.052], ["Sm", 0.548, 0.9081, 0.0931], ["Sm", 0.1173, 0.5112, 0.3734], ["O", 0.642, 0.3997, 0.1036], ["O", 0.8759, 0.3939, 0.0255], ["O", 0.024, 0.7254, 0.352], ["O", 0.928, 0.6844, 0.0017], ["O", 0.6551, 0.0174, 0.7167], ["Nb", 0.0342, 0.2107, 0.6691], ["O", 0.135, 0.1862, 0.5389], ["O", 0.4313, 0.3519, 0.7752], ["O", 0.1852, 0.7147, 0.0571], ["O", 0.9845, 0.5113, 0.8444], ["O", 0.1617, 0.3239, 0.7329], ["O", 0.5199, 0.1284, 0.1914], ["O", 0.4144, 0.9859, 0.7101], ["Nb", 0.9039, 0.7344, 0.5154], ["O", 0.3543, 0.9725, 0.049], ["O", 0.5797, 0.3027, 0.3353], ["Sm", 0.5897, 0.4645, 0.6993], ["O", 0.7808, 0.1702, 0.1777], ["O", 0.2553, 0.8592, 0.5031], ["O", 0.7257, 0.531, 0.2952], ["O", 0.4082, 0.1425, 0.5262], ["O", 0.673, 0.6995, 0.1087], ["Nb", 0.7813, 0.2688, 0.5461], ["O", 0.3707, 0.3295, 0.0292], ["O", 0.2424, 0.8863, 0.8727], ["O", 0.4283, 0.6971, 0.0997], ["O", 0.4961, 0.6469, 0.7141], ["Sm", 0.8619, 0.7047, 0.2059], ["O", 0.2617, 0.3226, 0.3847], ["O", 0.5427, 0.8692, 0.5469], ["O", 0.8631, 0.1318, 0.6247], ["Nb", 0.853, 0.0198, 0.1108], ["O", 0.6204, 0.0381, 0.4331], ["O", 0.0174, 0.8609, 0.5356], ["Nb", 0.8566, 0.3939, 0.8682], ["O", 0.7013, 0.9561, 0.249], ["O", 0.5731, 0.666, 0.434], ["Sm", 0.0757, 0.5231, 0.038], ["O", 0.937, 0.2512, 0.8229], ["O", 0.473, 0.4618, 0.5207], ["O", 0.09, 0.0185, 0.3615], ["O", 0.2843, 0.1494, 0.864], ["O", 0.0218, 0.3047, 0.3158], ["O", 0.0222, 0.7374, 0.7563], ["Nb", 0.1432, 0.193, 0.3512], ["O", 0.7346, 0.9783, 0.0075], ["O", 0.7111, 0.4418, 0.5251], ["O", 0.9853, 0.5846, 0.5325], ["O", 0.5263, 0.0899, 0.9371], ["Sm", 0.5497, 0.2939, 0.9465], ["O", 0.2622, 0.672, 0.3594], ["Sm", 0.8366, 0.3733, 0.2219], ["Sm", 0.6217, 0.8102, 0.7409], ["Sm", 0.1667, 0.8906, 0.6852], ["O", 0.4995, 0.844, 0.8991], ["Nb", 0.6497, 0.1403, 0.293], ["O", 0.7847, 0.7754, 0.3882], ["O", 0.1257, 0.3184, 0.9943], ["Nb", 0.1423, 0.8524, 0.3813], ["O", 0.9512, 0.892, 0.1706], ["Nb", 0.8876, 0.6913, 0.8435], ["Nb", 0.5327, 0.0538, 0.5944], ["O", 0.9724, 0.5306, 0.2113], ["O", 0.0422, 0.0529, 0.7437], ["Sm", 0.8354, 0.053, 0.8154], ["O", 0.7035, 0.3238, 0.8213], ["O", 0.9313, 0.3495, 0.6071], ["O", 0.2586, 0.7013, 0.7015], ["O", 0.6265, 0.2217, 0.5983], ["O", 0.7917, 0.737, 0.6298], ["O", 0.8055, 0.8416, 0.8379], ["Sm", 0.3634, 0.681, 0.8782], ["O", 0.9659, 0.0617, 0.0016], ["O", 0.2288, 0.5162, 0.1883], ["O", 0.2243, 0.1625, 0.2169], ["Sm", 0.3227, 0.3189, 0.5907], ["Sm", 0.1182, 0.5487, 0.6983], ["Nb", 0.5716, 0.561, 0.1056], ["O", 0.4963, 0.8409, 0.2875], ["O", 0.2314, 0.5056, 0.5454], ["O", 0.4792, 0.5128, 0.2515], ["O", 0.5186, 0.5381, 0.9528], ["Sm", 0.388, 0.3037, 0.227]]}, "run_times": ["r²SCAN and HSE06 on the channel's crystal in our DFT code (8 atoms): 44 s on 16 vCPUs (Intel Xeon).", "melt and quench of the insulator on the channel with PET-MAD, 10 runs (224 atoms): 546 to 1,576 s each on 16 vCPUs (AMD EPYC, Intel Xeon).", "r²SCAN relaxation of the stack in our DFT code, 10 runs (224 atoms): 318 to 678 s each on 16 vCPUs (AMD EPYC, Intel Xeon).", "melt, quench and vibrations of the glass with PET-MAD, on its energy's gradient, 6 runs (96 atoms): 2,346 to 3,596 s each on 4 vCPUs (AMD EPYC).", "r²SCAN relaxation of the glass in our DFT code, 6 runs (96 atoms): 144 to 917 s each on 16 vCPUs (AMD EPYC, Intel Xeon).", "levels of the glass in our DFT code, once with HSE06 and twice with dielectric-dependent PBE0, 6 runs (96 atoms): 215 to 375 s each on 16 vCPUs (AMD EPYC)."]}